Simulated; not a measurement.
{"formula": "MnNb2O6", "space_group": "C2/m", "property": "altermagnetism and spin splitting", "method": {"name": "r²SCAN+U (U = 1.7 eV on Mn)", "program": "dft", "known_error": "Its classing of a given order agreed with a second analysis for all 137 antiferromagnets in our tests, so it is as sure as the calculated order and structure."}, "notes": ["The remaining notes are on the crystal's structure and ground state.", "In our tests on oxides of divalent Mn or Ni, the gap in r²SCAN with a U was mostly too narrow, by up to 1.8 eV.", "r²SCAN+U can choose the wrong magnetic order, or give one to a crystal that really has none."], "values": {"is_altermagnet": false, "largest_spin_moment_within_a_sphere_μB": 4.19}, "structure": {"cell": {"a": 9.902, "b": 3.768, "c": 6.8, "beta": 115.3}, "sites": [["Mn", "2a", 0, 0, 0], ["Nb", "4i", 0.1819, 0, 0.6422], ["O", "4i", 0.017, 0, 0.7036], ["O", "4i", 0.3027, 0, 0.4322], ["O", "4i", 0.3452, 0, 0.8992]], "relaxed_in": "r²SCAN+U (U = 1.7 eV on Mn)", "starting_structure": "a calculated one from the Open Quantum Materials Database"}, "ground_state": {"method": "r²SCAN+U", "program": "dft", "energy_above_hull_meV_per_atom": 44, "magnetic_order": "antiferromagnetic"}, "notes_on_the_results": {"notes": ["In the calculated order, spins are parallel out to 3.77 Å, and opposed in all of the Mn–Mn pairs at 5.30 Å and in none at 6.75 Å. The real crystal's pattern can be another.", "It isn't an altermagnet, since a translation takes one spin's atoms to the other's, which makes the two spins' bands the same at every k-point. None of the orders that were searched is one.", "The remaining notes are on the crystal's structure and ground state.", "The crystal lies 44 meV per atom above another structure of this formula, a measured one (COD 8103682) in space group Pbcn."]}}